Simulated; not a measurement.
{"formula": "Y2Pt3AgAl4", "space_group": "P-4m2", "property": "orbital make-up of the electronic states", "method": {"name": "r²SCAN, with Löwdin's projections of the states", "program": "our DFT code", "known_error": "In our tests on 61 crystals, our DFT code and VASP agreed within 0.05 eV on a centre and 1 point on a share nine times in ten, but another choice of orbitals often changes a share by 10 to 60% of itself, and typically moves a centre by 0.1 eV, or by 0.3 for an early metal's d and 0.7 for a metal's p."}, "notes": ["Our DFT code projects the states on free atoms' orbitals, made orthogonal by Löwdin's method, and our own script averages over energy, so counts and shares are approximate.", "A shell's centre is the mean energy of the middle 80% of its filled states, over all its element's atoms, and its marks are the means around their 10% and 90% points. Its count includes its share of the bonds, so a formally empty shell has one too.", "Energies are from the Fermi level, and states are counted down to −12 eV, or −17 for Y 4d and Al 3p. A shell may have gaps between its marks, so its centre is a mean and needn't be a level. Weight in a distant band can pull a mark far out, and the centre too.", "Densities of states are of both spins, and are converged to about 5%, except beside narrow peaks and in dips. Those at the Fermi level are averaged over about 0.1 eV, so beside a steep edge they take in its tail.", "The rest of the states lies in shells that aren't named, such as most elements' outer s, or in no orbital, as between the atoms. Most metals' empty p shells aren't projected on, so their neighbours' counts and shares take in part of that weight.", "The d shell of Y is wide enough to take in part of the neighbours' states, so its weight in the filled states and at the Fermi level can be too high.", "These states are calculated without spin–orbit coupling, which would split Pt 5d."], "structure": {"cell": {"a": 4.223, "c": 10.447}, "sites": [["Y", "2g", 0, 0.5, 0.2574], ["Pt", "1a", 0, 0, 0], ["Pt", "2g", 0, 0.5, 0.6329], ["Ag", "1b", 0.5, 0.5, 0], ["Al", "1c", 0.5, 0.5, 0.5], ["Al", "1d", 0, 0, 0.5], ["Al", "2g", 0, 0.5, 0.8652]], "relaxed_in": "r²SCAN", "starting_structure": "a calculated one from the Alexandria database"}, "values": {"filled_shells": {"Y 4d": {"electrons_per_atom": 2.0, "centre_eV": -2.42, "lower_mark_eV": -6.3, "upper_mark_eV": -0.2}, "Pt 5d": {"electrons_per_atom": 9.1, "centre_eV": -3.85, "lower_mark_eV": -5.3, "upper_mark_eV": -2.4}, "Ag 4d": {"electrons_per_atom": 9.7, "centre_eV": -5.79, "lower_mark_eV": -6.7, "upper_mark_eV": -4.1}, "Al 3p": {"electrons_per_atom": 2.3, "centre_eV": -3.27, "lower_mark_eV": -6.8, "upper_mark_eV": -0.4}}, "states_at_the_fermi_level_per_eV_per_atom": 0.57, "mean_states_per_eV_per_atom_in_ranges_from_the_fermi_level": {"−1.5 to 0 eV": 0.48, "−0.3 to 0 eV": 0.65, "0 to 0.3 eV": 0.5, "0 to 1.5 eV": 0.4}, "shares_at_the_fermi_level_percent": {"Al 3p": 37, "Y 4d": 35, "Pt 5d": 15, "Ag 4d": 2, "the rest": 12}, "states_at_the_fermi_level_per_eV_per_atom_of_its_element": {"Y 4d": 0.99, "Pt 5d": 0.28, "Ag 4d": 0.091, "Al 3p": 0.53}}, "ground_state": {"method": "r²SCAN", "program": "our DFT code", "energy_above_hull_meV_per_atom": 45, "magnetic_order": "none"}, "notes_on_the_results": {"notes": ["Within 1.5 eV of the Fermi level the density of states, per eV and atom and averaged over about 0.1 eV, is highest (0.68) at −0.20 eV. It stays above half of that from −1.13 to +1.03 eV. Within 1.5 eV of the Fermi level it is lowest (0.29) at +1.35 eV."]}, "run_times": {"this_property": ["Our DFT code, r²SCAN single point with density of states (10 atoms, 324 k-points, 1,792-point k-mesh for the density of states): 25 s on 16 vCPUs (AMD EPYC)."]}}